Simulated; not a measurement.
{"material": "amorphous SiO₂/largely crystalline HfO₂ with an oxide layer of 75% Te and 25% Zr", "family": "dipole layers between amorphous silica and largely crystalline hafnia", "design": {"dopant": "Te", "codopant": "Zr", "share": 25}, "added_cations_1e14_per_cm2": {"Te": 5.44, "Zr": 1.81}, "method": "Learned potentials made this structure. NEP89 quenched the two films, and PET-MAD relaxed them, and then, with every mass set to 25 u, melted the middle of the stack at 5000 K, held it at 3200 K for 4.5 ps, cooled it to 1400 K in 9 ps and then to 100 K, and relaxed it. r²SCAN at 500 eV (PAW, Γ point, dipole correction) then relaxed it for up to 12 steps, towards 0.12 eV/Å. Atoms tagged 0 stayed where the potentials put them, and those tagged 2 moved as one body. The undoped stacks' and crystalline oxides' values were calculated beforehand in the DFT code, with the same PAW files. A threshold shift is the vacuum step of a blank, which is the same stack with a layer of HfO₂, less this stack's.", "check_against_measurements": "This method missed its check: for six elements, differences between mean shifts were 0.32 V off, where 0.25 was allowed and predicting no change gives 0.44. That supports a large change's direction, and not its size. The other quantities are unchecked. No measured shift was compared for Te. No measured shift was compared for Zr.", "limits": "There is no silicon channel, gate metal or fixed charge, and the layer was put at the interface by hand. The potentials have no explicit long-range electrostatics. PET-MAD's energies favour large dipoles more than r²SCAN's do, so it probably exaggerates differences between layers. The slab's free faces can set its gap. The melt's height is fixed by an assumed volume for each oxide, which the added thickness mostly repeats.", "note": "This is one small glass. Its step scatters from glass to glass by 0.6 to 1.2 V, depending on the layer, so only the mean of many is a prediction. A state's shares are as the DFT code divides it among the atoms, and another division would give other shares.", "zero_of_the_shifts": "The blank only adds HfO₂ to HfO₂, which should shift nothing, yet its vacuum step lies 0.26 ± 0.05 V from that of the stack with no layer, for an unknown cause. So the zero of these shifts is unsure by about that much, and those from the blank were mostly more negative than the measured ones.", "threshold_shift_of_all_cells_V": {"mean": -0.697, "standard_error": 0.067, "cells": 126, "mean_from_the_stack_with_no_layer": -0.439}, "r2SCAN": {"vacuum_step_hafnia_less_silica_eV": -0.477, "slab_gap_eV": 3.426, "highest_filled_state_shares": {"O": 0.91, "Si": 0.0, "Hf": 0.03, "Zr": 0.02, "Te": 0.04}, "lowest_empty_state_shares": {"O": 0.46, "Si": 0.04, "Hf": 0.01, "Zr": 0.01, "Te": 0.48}, "threshold_shift_V": -0.474, "largest_force_left_eV_per_angstrom": 0.037, "dopants": {"Te": {"effective_coordination_number": 3.21, "oxygen_bond_angstrom": 1.912, "share_of_its_oxygens_on_Si": 0.29, "share_of_its_oxygens_on_Hf": 0.29}, "Zr": {"effective_coordination_number": 5.01, "oxygen_bond_angstrom": 2.059, "share_of_its_oxygens_on_Si": 0.09, "share_of_its_oxygens_on_Hf": 0.45}}, "Si_O_Si_bridges": 45, "oxygens_on_one_Si": 6, "O_O_bonds": 0}, "structure_from_the_learned_potentials": {"cell_angstrom": [10.5, 10.5, 30.0], "elements": "O O O O Si O O Si O O O Si O O Si O O Si O O O O O O O O O O Si O Si O Si O O Si O Si O O O O Si O Si O O Si O O Si Si Si O O Si O O O O O Si Si O Si Si O Si Si Si O O O O O O O O O O Hf Hf Hf Hf Hf O Hf O O Hf Hf O O O O O O O O Hf O O O Hf Hf O Hf O O Hf Hf O Hf O O Hf O O O O O O Hf O O Hf Hf Hf O O Hf Hf Hf O Hf O O O O O O O O O O Zr O Te O O O Te Zr Te O O O O O O O Te O O Te O O Te", "tags": "010000101011000010001100101101100111011101101010101010001111111000110110212121212221211122121222221122121221111222212111122112112111222211111221111111111111111111111111", "positions_angstrom": [[1.927, 1.31, 7.726], [1.211, 9.801, 11.99], [3.949, 4.829, 5.955], [0.362, 1.265, 5.605], [1.901, 1.433, 6.094], [4.692, 8.739, 5.471], [3.008, 0.23, 17.33], [2.369, 4.428, 6.085], [0.16, 1.8, 12.045], [0.579, 6.617, 7.529], [1.134, 4.201, 11.785], [1.948, 4.939, 10.547], [9.398, 4.539, 7.306], [5.057, 4.369, 8.156], [8.849, 8.543, 6.151], [2.846, 0.21, 5.579], [7.735, 8.322, 15.066], [0.757, 1.27, 8.843], [10.086, 7.746, 5.43], [2.122, 8.178, 5.95], [6.352, 8.559, 12.199], [9.076, 3.959, 11.124], [7.41, 8.107, 5.518], [7.438, 3.297, 8.531], [5.155, 2.592, 10.139], [5.612, 6.641, 6.765], [4.643, 7.728, 9.398], [2.178, 8.354, 9.891], [5.364, 5.053, 6.725], [9.931, 4.2, 16.994], [3.697, 2.714, 10.898], [6.166, 9.104, 7.589], [8.04, 3.655, 7.054], [2.719, 1.398, 11.066], [0.659, 5.283, 9.621], [8.944, 7.714, 9.261], [9.86, 1.13, 8.038], [8.679, 9.259, 14.191], [5.155, 0.288, 12.664], [0.467, 2.636, 9.688], [2.357, 2.89, 5.532], [7.765, 8.365, 10.164], [8.131, 5.242, 10.71], [6.804, 4.389, 6.244], [1.554, 0.896, 12.176], [1.598, 4.3, 7.541], [3.893, 8.546, 11.779], [5.981, 8.136, 6.281], [7.98, 6.348, 11.897], [1.528, 5.65, 5.33], [5.188, 9.52, 11.63], [9.491, 1.085, 6.451], [6.032, 3.713, 9.295], [8.904, 10.156, 5.999], [3.611, 9.394, 7.777], [0.962, 7.053, 6.012], [2.948, 3.812, 9.976], [10.222, 8.136, 10.174], [8.714, 6.085, 9.412], [0.779, 10.467, 9.691], [6.616, 4.74, 10.416], [7.772, 7.97, 11.751], [3.456, 7.625, 10.503], [8.875, 8.168, 7.725], [4.966, 9.235, 8.668], [0.256, 5.11, 8.044], [2.914, 6.168, 10.971], [10.499, 3.158, 11.16], [3.306, 9.262, 6.178], [0.938, 9.132, 10.513], [5.258, 10.081, 10.053], [8.444, 2.309, 6.231], [2.578, 6.604, 24.608], [0.521, 8.529, 19.842], [2.574, 1.355, 24.61], [7.659, 5.352, 15.752], [6.076, 9.044, 24.666], [0.719, 3.006, 18.872], [4.323, 1.394, 22.656], [5.849, 7.813, 20.487], [9.577, 5.233, 23.136], [4.326, 2.647, 24.24], [0.828, 7.896, 24.238], [9.671, 4.208, 19.106], [7.825, 7.897, 24.238], [4.949, 2.18, 18.629], [1.019, 6.743, 20.483], [8.209, 8.328, 19.59], [7.826, 1.397, 22.655], [0.827, 2.646, 24.239], [0.934, 1.746, 20.491], [2.577, 9.044, 24.67], [2.502, 0.238, 20.947], [0.828, 4.118, 22.85], [0.822, 1.395, 22.654], [2.577, 3.796, 24.668], [9.575, 6.601, 24.608], [7.824, 6.646, 22.653], [2.55, 5.503, 21.096], [2.407, 9.587, 18.986], [6.075, 6.603, 24.608], [9.577, 3.792, 24.661], [2.161, 1.265, 13.622], [2.579, 10.483, 23.141], [9.554, 9.793, 19.233], [6.076, 1.354, 24.61], [6.076, 5.233, 23.137], [5.457, 6.46, 15.986], [9.522, 5.73, 20.786], [7.634, 6.641, 20.47], [4.381, 1.41, 20.496], [7.826, 9.37, 22.85], [6.076, 10.483, 23.14], [9.577, 9.041, 24.661], [6.077, 3.795, 24.665], [7.862, 1.768, 20.577], [4.324, 6.644, 22.651], [4.38, 10.153, 19.359], [7.753, 0.381, 19.107], [2.78, 2.725, 20.213], [6.118, 5.333, 20.99], [4.326, 4.117, 22.851], [4.326, 7.895, 24.238], [6.053, 2.753, 20.72], [2.862, 5.88, 17.369], [7.827, 2.647, 24.239], [6.283, 9.452, 19.387], [6.084, 3.964, 19.032], [4.326, 9.368, 22.851], [9.649, 2.886, 20.775], [2.436, 4.141, 18.554], [4.301, 6.448, 20.534], [9.578, 10.482, 23.138], [0.83, 9.369, 22.852], [2.577, 5.232, 23.138], [7.826, 4.119, 22.849], [6.147, 0.247, 21.089], [4.294, 4.94, 19.192], [7.935, 3.123, 18.951], [6.204, 8.593, 17.631], [4.263, 2.365, 14.793], [9.577, 1.35, 24.611], [0.825, 6.644, 22.654], [9.585, 0.325, 20.997], [0.862, 5.504, 18.976], [4.196, 1.662, 16.85], [8.889, 8.652, 12.683], [2.769, 3.191, 14.044], [2.774, 3.09, 16.924], [1.196, 5.938, 15.157], [5.709, 0.506, 15.662], [0.566, 10.216, 16.302], [7.318, 7.28, 16.728], [9.776, 5.463, 15.643], [1.397, 8.749, 17.152], [5.703, 3.722, 16.852], [7.927, 0.22, 13.942], [0.817, 0.421, 18.949], [2.911, 7.726, 19.813], [9.433, 10.027, 17.208], [10.216, 9.438, 14.714], [5.866, 4.74, 15.278], [7.389, 5.726, 18.684], [3.863, 3.326, 12.418], [2.916, 6.583, 15.705], [9.408, 6.926, 16.772], [3.724, 5.03, 14.734], [6.253, 1.164, 14.037]]}, "structure_after_r2SCAN": {"cell_angstrom": [10.5, 10.5, 30.0], "elements": "O O O O Si O O Si O O O Si O O Si O O Si O O O O O O O O O O Si O Si O Si O O Si O Si O O O O Si O Si O O Si O O Si Si Si O O Si O O O O O Si Si O Si Si O Si Si Si O O O O O O O O O O Hf Hf Hf Hf Hf O Hf O O Hf Hf O O O O O O O O Hf O O O Hf Hf O Hf O O Hf Hf O Hf O O Hf O O O O O O Hf O O Hf Hf Hf O O Hf Hf Hf O Hf O O O O O O O O O O Zr O Te O O O Te Zr Te O O O O O O O Te O O Te O O Te", "tags": "010000101011000010001100101101100111011101101010101010001111111000110110212121212221211122121222221122121221111222212111122112112111222211111221111111111111111111111111", "positions_angstrom": [[1.927, 1.31, 7.726], [1.252, 9.818, 11.971], [3.949, 4.829, 5.955], [0.362, 1.265, 5.605], [1.901, 1.433, 6.094], [4.692, 8.739, 5.471], [3.298, 0.202, 17.148], [2.369, 4.428, 6.085], [0.218, 1.799, 12.064], [0.579, 6.617, 7.529], [1.158, 4.208, 11.774], [1.973, 4.946, 10.547], [9.398, 4.539, 7.306], [5.057, 4.369, 8.156], [8.849, 8.543, 6.151], [2.846, 0.21, 5.579], [7.984, 8.206, 14.923], [0.757, 1.27, 8.843], [10.086, 7.746, 5.43], [2.122, 8.178, 5.95], [6.418, 8.519, 12.197], [9.098, 3.93, 11.129], [7.41, 8.107, 5.518], [7.438, 3.297, 8.531], [5.168, 2.576, 10.099], [5.612, 6.641, 6.765], [4.651, 7.726, 9.386], [2.219, 8.375, 9.913], [5.364, 5.053, 6.725], [10.264, 4.166, 16.78], [3.72, 2.719, 10.876], [6.166, 9.104, 7.589], [8.04, 3.655, 7.054], [2.747, 1.401, 11.034], [0.69, 5.287, 9.61], [8.979, 7.686, 9.251], [9.86, 1.13, 8.038], [8.906, 9.184, 14.083], [5.348, 0.293, 12.626], [0.476, 2.63, 9.69], [2.357, 2.89, 5.532], [7.784, 8.312, 10.138], [8.162, 5.214, 10.702], [6.804, 4.389, 6.244], [1.625, 0.904, 12.194], [1.598, 4.3, 7.541], [3.963, 8.551, 11.787], [5.981, 8.136, 6.281], [8.021, 6.315, 11.889], [1.528, 5.65, 5.33], [5.272, 9.506, 11.628], [9.491, 1.085, 6.451], [6.037, 3.711, 9.294], [8.904, 10.156, 5.999], [3.611, 9.394, 7.777], [0.962, 7.053, 6.012], [2.966, 3.822, 9.955], [10.267, 8.119, 10.128], [8.752, 6.051, 9.397], [0.781, 10.447, 9.65], [6.636, 4.73, 10.413], [7.829, 7.934, 11.727], [3.488, 7.633, 10.522], [8.875, 8.168, 7.725], [4.966, 9.235, 8.668], [0.256, 5.11, 8.044], [2.933, 6.178, 10.981], [10.539, 3.148, 11.175], [3.306, 9.262, 6.178], [0.958, 9.139, 10.51], [5.302, 10.067, 10.045], [8.444, 2.309, 6.231], [2.895, 6.612, 24.411], [0.848, 8.505, 19.645], [2.891, 1.363, 24.414], [7.953, 5.195, 15.678], [6.393, 9.053, 24.47], [1.049, 2.97, 18.66], [4.64, 1.403, 22.46], [6.162, 7.804, 20.309], [9.894, 5.241, 22.939], [4.643, 2.656, 24.044], [1.144, 7.905, 24.041], [10.008, 4.175, 18.899], [8.142, 7.906, 24.041], [5.225, 2.186, 18.453], [1.329, 6.713, 20.281], [8.523, 8.319, 19.437], [8.142, 1.405, 22.459], [1.144, 2.655, 24.042], [1.249, 1.718, 20.288], [2.894, 9.053, 24.473], [2.817, 0.217, 20.742], [1.145, 4.127, 22.653], [1.139, 1.404, 22.458], [2.894, 3.804, 24.471], [9.892, 6.61, 24.412], [8.14, 6.655, 22.457], [2.869, 5.5, 20.898], [2.725, 9.56, 18.795], [6.392, 6.612, 24.411], [9.894, 3.801, 24.465], [2.277, 1.249, 13.616], [2.896, 10.491, 22.944], [9.869, 9.768, 19.06], [6.393, 1.363, 24.414], [6.393, 5.242, 22.94], [5.77, 6.404, 15.825], [9.834, 5.716, 20.566], [7.938, 6.629, 20.287], [4.689, 1.392, 20.31], [8.143, 9.378, 22.654], [6.393, 10.492, 22.944], [9.894, 9.05, 24.465], [6.394, 3.803, 24.468], [8.175, 1.764, 20.38], [4.641, 6.653, 22.454], [4.703, 10.137, 19.167], [8.082, 0.38, 18.911], [3.089, 2.706, 20.027], [6.423, 5.319, 20.787], [4.643, 4.126, 22.654], [4.643, 7.904, 24.041], [6.359, 2.748, 20.522], [3.128, 5.838, 17.146], [8.144, 2.656, 24.042], [6.607, 9.44, 19.209], [6.377, 3.952, 18.848], [4.643, 9.376, 22.655], [9.973, 2.873, 20.561], [2.752, 4.115, 18.342], [4.611, 6.44, 20.333], [9.895, 10.491, 22.942], [1.147, 9.378, 22.655], [2.894, 5.241, 22.941], [8.143, 4.128, 22.652], [6.472, 0.249, 20.887], [4.596, 4.942, 18.979], [8.237, 3.147, 18.766], [6.522, 8.564, 17.463], [4.526, 2.317, 14.631], [9.894, 1.359, 24.414], [1.142, 6.652, 22.457], [9.904, 0.318, 20.807], [1.19, 5.463, 18.782], [4.508, 1.612, 16.682], [9.018, 8.629, 12.546], [2.974, 3.183, 14.078], [3.061, 3.055, 16.689], [1.45, 5.98, 14.941], [5.985, 0.472, 15.544], [0.839, 10.114, 16.094], [7.596, 7.186, 16.626], [10.036, 5.408, 15.433], [1.736, 8.68, 16.907], [5.961, 3.677, 16.646], [8.179, 0.167, 13.888], [1.12, 0.39, 18.744], [3.224, 7.692, 19.581], [9.742, 9.899, 17.029], [10.465, 9.321, 14.546], [6.178, 4.71, 15.104], [7.631, 5.766, 18.479], [3.913, 3.353, 12.363], [3.15, 6.565, 15.499], [9.694, 6.839, 16.585], [3.967, 5.006, 14.564], [6.532, 1.14, 13.934]]}, "run_times": ["melt and quench of 2 cells with the learned potential PET-MAD, 64 runs (168 atoms): 2,189 to 7,628 s each on 4 vCPUs (AMD EPYC, Intel Xeon).", "r²SCAN relaxation, 128 runs (168 atoms): 124 to 956 s each on 16 vCPUs (AMD EPYC, Intel Xeon).", "HSE06 single point, 3 runs (168 atoms): 392 to 545 s each on 16 vCPUs (AMD EPYC)."]}